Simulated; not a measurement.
{"formula": "Sc4SeS5", "space_group": "C2/m", "property": "point defect", "of": {"defect": "interstitial H"}, "method": {"name": "HSE06 supercell at one k-point, with the atoms held where r²SCAN left them after a search in PBEsol, and corrected for its size", "program": "VASP 6.6.1, with our DFT code for the band gap and the permittivities, and pydefect 0.10.1 for the correction", "known_error": "Hydrogen's levels were 0.09 eV from measured ones on average in eight semiconductors."}, "notes": ["Charges from +1 to −1 were calculated, in a supercell of 50 atoms whose images lie 9.8 Å apart. There, at one mean-value k-point, away from Γ, VASP relaxed 14 defect structures with PBEsol, and then, with r²SCAN, the best at each charge that the defect held. A relaxation stops, often at its first step in the second functional, once it is predicted to gain under 4 meV more in the first or 8 meV in the second, and that gain is counted. One that runs out of steps may have up to 50 meV left. The size correction (after Kumagai and Oba) uses a static permittivity of 14 to 21 by axis, from our DFT code's perturbation theory with r²SCAN. That functional gives this crystal a direct gap of only 0.44 eV, so the permittivity is a rough one, from a coarse k-mesh that avoids the points of high symmetry.", "Only its likeliest places were calculated, so a lower one may have been missed. Only the nearest neighbours are listed, so longer bonds may be left out.", "A shallow level's depth isn't the hybrid's own, since the model takes its mass and permittivity from the study in r²SCAN."], "caution": "Some of these results are doubtful; see the notes after them.", "structure": {"cell": {"a": 16.132, "b": 3.732, "c": 7.65, "beta": 105.49}, "sites": [["Sc", "4i", 0.1809, 0, 0.1175], ["Sc", "4i", 0.495, 0, 0.7297], ["Se", "2a", 0, 0, 0], ["S", "2c", 0, 0, 0.5], ["S", "4i", 0.3386, 0, 0.1343], ["S", "4i", 0.3379, 0, 0.674]], "relaxed_in": "r²SCAN", "starting_structure": "a calculated one from the Alexandria database"}, "values": {"host_band_gap_eV": 0.99, "stable_charges": [1, 0], "transition_levels": [{"charges": "+1/0", "above_valence_band_eV": 0.97, "below_conduction_band_eV": 0.02, "kind": "shallow donor"}]}, "ground_state": {"method": "r²SCAN", "program": "our DFT code", "energy_above_hull_meV_per_atom": 95, "magnetic_order": "none"}, "notes_on_the_results": {"notes": ["VASP then ran HSE06 on two of the defect's structures and on the perfect cell, with the atoms held. Those are the states that were stable in r²SCAN or might become so, and the hybrid hasn't tested any other charge. The valence-band top is the perfect cell's highest level, moved by r²SCAN's step from its k-point to the true top, and the gap of 1.0 eV is HSE06's by our DFT code.", "As the Fermi level rises through the gap, the defect's charge goes from +1 to 0. (+1/0) is shallow: no deeper state of its electron was found, and a hydrogen-like model with a calculated band mass of 0.44 free-electron masses binds it by roughly 0.018 eV. No negative state was found to be stable in the gap.", "Counting from the valence-band top, the study from r²SCAN's energies, in the same gap, has (+1/0) shallow, about 0.018 eV from the conduction-band bottom by a hydrogen-like model.", "At a charge of +1, it has 1 S at 1.35 Å.", "In HSE06 some of the charge is in a band at a charge of 0, so that state is left out.", "These further numbers aren't settled. A state at a charge of 0 isn't counted, since some of the charge is in a band. If it is counted, then by HSE06's own states, at +1 and 0, (+1/0) lies 0.47 eV inside the conduction band. The energy of so spread an electron depends on the cell. At its one k-point, the perfect crystal's lowest empty level lies 0.70 eV above the conduction-band bottom, and the electron gains up to 0.12 eV by exchange with itself.", "The remaining notes are on the crystal's structure and ground state.", "In r²SCAN, a gap as narrow as this crystal's is often half the real one, or less."]}, "run_times": {"this_property": ["Our DFT code, r²SCAN single point (10 atoms, 36 k-points): 7 s on 4 vCPUs (AMD EPYC).", "Our DFT code, HSE06 single point with band energies (10 atoms, 80 k-points, bands at 2 k-points): 2.3 min on 16 vCPUs (AMD EPYC).", "Our DFT code, r²SCAN single point with band energies (10 atoms, 96 k-points, bands at 4 k-points): 12 s on 4 vCPUs (AMD EPYC).", "Our DFT code, r²SCAN DFPT permittivity and Born charges with their ground state (10 atoms, 36 k-points): 82 s on 16 vCPUs (AMD EPYC).", "Our DFT code, r²SCAN DFPT Γ-point phonons with their ground state (10 atoms, 36 k-points): 5.0 min on 16 vCPUs (AMD EPYC).", "pydefect, finite-size charge corrections, 16 runs: 2 to 3 s each on 4 vCPUs, summing to 42 s.", "Its runs, timed or not, include those on the perfect crystal, and the semilocal search for the defect's structures."]}}